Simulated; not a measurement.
{"formula": "Hf8MoPt2", "space_group": "C2/m", "property": "orbital make-up of the electronic states", "method": {"name": "r²SCAN, with Löwdin's projections of the states", "program": "our DFT code", "known_error": "In our tests on 61 crystals, our DFT code and VASP agreed within 0.05 eV on a centre and 1 point on a share nine times in ten, but another choice of orbitals often changes a share by 10 to 60% of itself, and typically moves a centre by 0.1 eV, or by 0.3 for an early metal's d and 0.7 for a metal's p."}, "notes": ["Our DFT code projects the states on free atoms' orbitals, made orthogonal by Löwdin's method, and our own script averages over energy, so counts and shares are approximate.", "A shell's centre is the mean energy of the middle 80% of its filled states, over all its element's atoms, and its marks are the means around their 10% and 90% points. Its count includes its share of the bonds, so a formally empty shell has one too.", "Energies are from the Fermi level, and states are counted down to −12 eV, or −17 for Hf 5d and Mo 4d. A shell may have gaps between its marks, so its centre is a mean and needn't be a level. Weight in a distant band can pull a mark far out, and the centre too.", "Densities of states are of both spins, and are converged to about 5%, except beside narrow peaks and in dips. Those at the Fermi level are averaged over about 0.1 eV, so beside a steep edge they take in its tail.", "The rest of the states lies in shells that aren't named, such as most elements' outer s, or in no orbital, as between the atoms. Most metals' empty p shells aren't projected on, so their neighbours' counts and shares take in part of that weight.", "These states are calculated without spin–orbit coupling, which would split Hf 5d and Pt 5d."], "structure": {"cell": {"a": 15.702, "b": 4.681, "c": 6.244, "beta": 99.29}, "sites": [["Hf", "4i", 0.0876, 0, 0.4485], ["Hf", "4i", 0.1646, 0, 0.9548], ["Hf", "4i", 0.3125, 0, 0.6918], ["Hf", "4i", 0.4707, 0, 0.2488], ["Mo", "2a", 0, 0, 0], ["Pt", "4i", 0.2961, 0, 0.2706]], "relaxed_in": "r²SCAN", "starting_structure": "a calculated one from the Alexandria database"}, "values": {"filled_shells": {"Hf 5d": {"electrons_per_atom": 3.0, "centre_eV": -1.96, "lower_mark_eV": -4.7, "upper_mark_eV": -0.4}, "Mo 4d": {"electrons_per_atom": 5.6, "centre_eV": -1.63, "lower_mark_eV": -2.9, "upper_mark_eV": -0.7}, "Pt 5d": {"electrons_per_atom": 8.7, "centre_eV": -4.45, "lower_mark_eV": -5.1, "upper_mark_eV": -3.0}}, "states_at_the_fermi_level_per_eV_per_atom": 0.57, "mean_states_per_eV_per_atom_in_ranges_from_the_fermi_level": {"−1.5 to 0 eV": 1.04, "−0.3 to 0 eV": 0.79, "0 to 0.3 eV": 0.43, "0 to 1.5 eV": 0.82}, "shares_at_the_fermi_level_percent": {"Hf 5d": 69, "Mo 4d": 6, "Pt 5d": 5, "the rest": 20}, "states_at_the_fermi_level_per_eV_per_atom_of_its_element": {"Hf 5d": 0.54, "Mo 4d": 0.39, "Pt 5d": 0.15}}, "ground_state": {"method": "r²SCAN", "program": "our DFT code", "energy_above_hull_meV_per_atom": 81, "magnetic_order": "none"}, "notes_on_the_results": {"notes": ["Within 1.5 eV of the Fermi level the density of states, per eV and atom and averaged over about 0.1 eV, is highest (1.35) at −0.90 eV. It stays above half of that from −1.53 to −0.08 eV, which reaches beyond those 1.5 eV. Within 1.5 eV of the Fermi level it is lowest (0.33) at +0.25 eV."]}, "run_times": {"this_property": ["Our DFT code, r²SCAN single point with density of states (11 atoms, 384 k-points, 2,475-point k-mesh for the density of states): 4.9 min on 16 vCPUs (Intel Xeon)."]}}